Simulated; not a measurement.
{"formula": "LiBiP2O7", "space_group": "P2_1", "property": "refractive index and optical absorption", "method": {"name": "r²SCAN by independent particles, moved to HSE06's gap, without excitons, local fields, phonons or spin–orbit coupling", "program": "dft", "known_error": "In our tests on 54 crystals with direct gaps over 1.2 eV, it missed the refractive index measured below the gap by 3% on average, while Abbe numbers were about a quarter too high, and absorption near the edge was often only half the measured."}, "notes": ["If p, d or f levels of Bi form a band edge, spin–orbit coupling mixes them, which can brighten a weak or forbidden transition, though not one that parity forbids.", "The onsets share the error of HSE06's gap. In our tests on 56 compounds of Tl, Pb or Bi, HSE06 without spin–orbit coupling missed the measured gap by 0.5 eV on average, and was usually too wide.", "Coordinates of k are in the reciprocal axes of the conventional cell.", "The remaining notes are on the crystal's structure and ground state.", "With spin–orbit coupling a gap in r²SCAN is usually too narrow, so it needn't be nearer the real one than the gap without."], "caution": "Some of these results are doubtful; see the notes after them.", "values": {"refractive_index_at_long_wavelengths": 1.75, "electronic_permittivity": 3.06, "refractive_index_at_589_nm": 1.78, "refractive_index_at_589_nm_by_polarisation": {"at 34° from c": 1.75, "at 12° from a": 1.78, "along b": 1.79}, "birefringence_at_long_wavelengths": 0.044, "birefringence_at_589_nm": 0.045, "abbe_number": 41, "onset_of_direct_absorption_at_1_per_μm_eV": 5.9, "onset_above_band_gap_eV": 0.11, "onset_of_direct_absorption_at_10_per_μm_eV": 5.97, "direct_absorption_at_589_nm_per_μm": 0, "efficiency_of_an_ideal_solar_cell_0.5_μm_thick_by_direct_absorption_percent": 0.0}, "structure": {"cell": {"a": 4.757, "b": 8.958, "c": 7.346, "beta": 111.1}, "sites": [["Li", "2a", 0.1932, 0, 0.1515], ["Bi", "2a", 0.2376, 0.3482, 0.2507], ["P", "2a", 0.1323, 0.0591, 0.5639], ["P", "2a", 0.4242, 0.673, 0.063], ["O", "2a", 0.1769, 0.5641, 0.4221], ["O", "2a", 0.1434, 0.1005, 0.3678], ["O", "2a", 0.2373, 0.5293, 0.036], ["O", "2a", 0.2321, 0.8124, 0.0362], ["O", "2a", 0.2684, 0.9042, 0.6342], ["O", "2a", 0.3904, 0.1686, 0.0684], ["O", "2a", 0.3456, 0.1812, 0.7145]], "relaxed_in": "r²SCAN", "starting_structure": "a calculated one from the Materials Project"}, "ground_state": {"method": "r²SCAN", "program": "dft", "energy_above_hull_meV_per_atom": 24, "magnetic_order": "none"}, "notes_on_the_results": {"notes": ["Every transition is moved up by 0.89 eV, which makes the least direct gap 5.90 eV, as in HSE06. The band gap in HSE06 is 5.80 eV, and without phonons nothing is absorbed between the two.", "The transition across r²SCAN's least direct gap, at a point near k = (0.28, 0, −0.05), is weak: its Kane energy 2|p|²/m is 0.53 eV, as a mean over polarisations. The first transition at that point whose mean Kane energy is 1 eV or more lies 0.82 eV higher. But absorption is strong just above that gap, so the transition across the least direct gap doesn't describe the edge.", "The polarisations' onsets lie close together: their spread, from where one reaches 1 per μm to where all do, is 0.02 eV.", "Up to 13 eV, the mean ε₂, smoothed by 0.1 eV, has peaks of 2.3 at 6.2 eV, 2.8 at 6.8 eV and 4.1 at 7.7 eV.", "Spin–orbit coupling, which is left out, narrows the least direct gap by 1.00 eV, and may move the onsets by as much.", "The remaining notes are on the crystal's structure and ground state.", "The crystal's relaxation moved far from the starting structure.", "The crystal lies 24 meV per atom above another structure of this formula, one from the Materials Project in space group P2_1/c.", "Without spin–orbit coupling, a wide gap in r²SCAN of an oxide of Bi is typically within about 10% of the measured edge of absorption."]}, "run_times": {"this_property": ["HSE06 single point with band energies (22 atoms, 24 k-points, bands at 6 k-points): 15 s on 16 vCPUs (AMD EPYC).", "r²SCAN single point with independent-particle optics (22 atoms, 60 k-points, 30-point k-mesh for the optics, 134 bands, k·p interpolation between the k-points): 89 s on 4 vCPUs (Intel Xeon).", "r²SCAN single point with independent-particle optics (22 atoms, 60 k-points, 1 k-point for the optics, 41 empty bands): 61 s on 4 vCPUs (Intel Xeon).", "Together these used 14 vCPU-minutes."]}}